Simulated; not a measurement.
{"conductor": "TiN (rock salt)", "boundary": "Σ25 (710)[001] symmetric tilt boundary", "disorientation_deg": 16.3, "series": ["The resistance of grain boundaries in TiN (rock salt): symmetric tilt about [001]", "The resistance of the Σ25 (710)[001] symmetric tilt boundary in cubic conductors"], "method": "Landauer transmission at zero bias between two semi-infinite perfect crystals, from plane-wave PAW DFT in our DFT code, in r²SCAN, PBEsol and LAK (the meta-GGA of Lebeda, Aschebrock and Kümmel), all on one structure. The junction's potential comes from a slab of 360 atoms, with about 15 Å or more of each crystal, k-points that span 57 Å or more, Fermi–Dirac occupations at 300 K and no search for lower electronic states. Each crystal's potential comes from a bulk run of its own. The plane waves fade out smoothly around 510 eV in r²SCAN, 480 eV in PBEsol and 570 eV in LAK. The conductance per area, G, is averaged over the electrons' energies at 300 K, with the atoms at rest, and is summed over 216 inequivalent k-points in r²SCAN, which the program refined. With G₁ and G₂ the perfect crystals' ballistic conductances, the specific resistance is 1/G − (1/G₁ + 1/G₂)/2, a formula that takes the arriving electrons' directions to be randomised. 1 fΩ m² is 10⁻¹⁵ Ω m². In r²SCAN, PBEsol and LAK we left out the program's second self-consistent run, at 300 K and on refined k-points.", "structure_found_by": "The clean boundary is flat, ordered and at 0 K. 5,197 trials on interatomic potentials, ranked by the learned potential PET-MAD, proposed its forms, at the crystal's own composition. r²SCAN relaxed the best in a periodic bicrystal, whose boundaries are about 13 Å apart, and this is the lowest that ended soundly, or the simplest that ties with it. It was then set between two perfect crystals at r²SCAN's lattice, which were held at the offset of that bicrystal's grains, and r²SCAN relaxed the 25 Å between them again, in a slab with about 7 Å or more of each.", "tests": "On 15 ordered grain boundaries in 11 conductors, 25 Å of each crystal in the slab changed the resistance by at most 0.5%. Relaxing a region about 10 Å thicker around each of those boundaries changed its resistance by at most 2%. As a second code, SIESTA with TBtrans repeated 200 of our smaller ordered boundaries in PBEsol, on the same structures and by the same formula. Of those, 95 had a guest, and 183 were drawn at random. It gave no result on 2 more. Our DFT code's whole resistance differed from SIESTA's by a median 1.3%, and by at most 20%.", "lab_check": "We found no usable measurement of the resistance of a boundary or fault in such a compound. On elemental metals' clean boundaries this method missed its lab check, as in earlier studies, since real polycrystals resisted up to several times as much.", "doubts": ["Some of these results are doubtful; see the notes after them."], "results": {"r²SCAN": {"specific_resistance_fOhm_m2": 1.64, "conductance_per_fOhm_m2": 0.3987, "perfect_crystal's_ballistic_conductance_per_fOhm_m2": 1.15, "percent_of_channels_reflected": 65.2, "program's_estimate_of_the_k_sum's_error_in_the_conductance_percent": 0.8}, "PBEsol": {"specific_resistance_fOhm_m2": 1.6, "conductance_per_fOhm_m2": 0.4039, "perfect_crystal's_ballistic_conductance_per_fOhm_m2": 1.14, "percent_of_channels_reflected": 64.6, "program's_estimate_of_the_k_sum's_error_in_the_conductance_percent": 0.7}, "LAK": {"specific_resistance_fOhm_m2": 1.63, "conductance_per_fOhm_m2": 0.3995, "perfect_crystal's_ballistic_conductance_per_fOhm_m2": 1.15, "percent_of_channels_reflected": 65.2, "program's_estimate_of_the_k_sum's_error_in_the_conductance_percent": 0.7}}, "range_across_methods_as_percent_of_their_mean": 2.2, "resistivity_that_one_such_boundary_across_a_line_every_10_nm_would_add_uOhm_cm": {"r²SCAN": 16.4, "PBEsol": 16.0, "LAK": 16.3}, "copper_calculated_likewise": {"boundary": "Σ5 (210)[001] symmetric tilt boundary", "specific_resistance_fOhm_m2": {"r²SCAN": 0.142, "PBEsol": 0.14, "LAK": 0.146}, "this_boundary's_over_that": {"r²SCAN": 12, "PBEsol": 11, "LAK": 11}}, "the_boundary": {"about": "In r²SCAN, for the clean boundary in the periodic bicrystal. A bond joins unlike atoms within 2.64 Å. An atom is disturbed if its neighbours lie, as a root mean square, over a tenth of the shortest bond from their places in either grain.", "lattice_constants_A": [4.232, 4.232, 4.232], "energy_J_m2": 2.053, "excess_volume_A3_per_A2": 1.04, "repeat's_area_A2": 63.3, "the_boundary's_plane_is": "a glide plane", "disturbed_atoms_per_nm2": 50.5, "net_bonds_missing_per_nm2": 15.8, "shortest_distances_A": {"bicrystal": {"N–N": 2.84, "N–Ti": 1.92, "Ti–Ti": 2.8}, "bulk": {"N–N": 2.99, "N–Ti": 2.12, "Ti–Ti": 2.99}}}, "its_electrons": {"method": "r²SCAN", "percent_reflected_at_0.15_eV_below_the_Fermi_level_at_it_and_0.15_eV_above": [66, 65, 63], "least_and_most_Bader_charge_e": {"between_the_crystals": {"N": [-1.86, -1.71], "Ti": [1.75, 1.9]}, "in_the_lower_crystal": {"N": -1.83, "Ti": 1.83}}}, "structure": {"repeat_in_the_plane_A": [[4.2322, 0.0, 0.0], [0.0, 14.963, 0.0]], "lower_crystal": {"fills_the_heights_below_A": 0.22, "vectors_A": [[-4.2322, 0.0, 0.0], [0.0, -14.963, 0.0], [2.1161, -2.0948, 0.2993]], "atoms_A": [["Ti", 1.058, 9.277, 3.961], ["N", 3.174, 7.482, 6.355]]}, "atoms_between_A": [["N", 3.174, 4.488, 0.354], ["Ti", 1.058, 4.494, 0.38], ["N", 1.058, 2.395, 0.659], ["Ti", 3.174, 2.4, 0.683], ["N", 3.174, 0.303, 0.958], ["Ti", 1.058, 0.305, 0.979], ["N", 1.058, 13.168, 1.244], ["Ti", 3.174, 13.172, 1.266], ["N", 3.174, 11.069, 1.54], ["Ti", 1.058, 11.07, 1.56], ["N", 1.058, 8.975, 1.852], ["Ti", 3.174, 8.971, 1.857], ["N", 3.174, 6.878, 2.156], ["Ti", 1.058, 6.878, 2.151], ["N", 1.058, 4.786, 2.467], ["Ti", 3.174, 4.785, 2.452], ["N", 3.174, 2.698, 2.773], ["Ti", 1.058, 2.692, 2.759], ["N", 1.058, 0.604, 3.062], ["Ti", 3.174, 0.604, 3.057], ["N", 3.174, 13.471, 3.349], ["Ti", 1.058, 13.474, 3.333], ["N", 1.058, 11.371, 3.623], ["Ti", 3.174, 11.375, 3.615], ["N", 3.174, 9.272, 3.941], ["Ti", 1.058, 9.269, 3.932], ["N", 1.058, 7.171, 4.254], ["Ti", 3.174, 7.164, 4.228], ["N", 3.174, 5.082, 4.575], ["Ti", 1.058, 5.069, 4.55], ["N", 1.058, 2.997, 4.886], ["Ti", 3.174, 2.991, 4.859], ["N", 3.174, 0.909, 5.158], ["Ti", 1.058, 0.911, 5.145], ["N", 1.058, 13.775, 5.43], ["Ti", 3.174, 13.782, 5.431], ["N", 3.174, 11.666, 5.695], ["Ti", 1.058, 11.67, 5.69], ["N", 1.058, 9.562, 5.987], ["Ti", 3.174, 9.561, 6.022], ["N", 3.174, 7.466, 6.31], ["Ti", 1.058, 7.466, 6.353], ["N", 1.058, 5.378, 6.652], ["Ti", 3.174, 5.388, 6.699], ["N", 3.174, 3.294, 6.982], ["Ti", 1.058, 3.297, 7.015], ["Ti", 3.174, 1.208, 7.248], ["N", 1.058, 1.21, 7.274], ["N", 3.174, 14.072, 7.494], ["Ti", 1.058, 14.077, 7.535], ["N", 1.058, 11.958, 7.76], ["Ti", 3.174, 11.974, 7.783], ["Ti", 1.058, 9.87, 8.034], ["N", 3.174, 9.854, 8.085], ["Ti", 3.174, 7.743, 8.389], ["N", 1.058, 7.766, 8.434], ["Ti", 1.058, 5.656, 8.754], ["N", 3.174, 5.68, 8.791], ["Ti", 3.174, 3.586, 9.101], ["N", 1.058, 3.615, 9.143], ["N", 3.174, 1.537, 9.411], ["Ti", 1.058, 1.547, 9.407], ["Ti", 3.174, 14.418, 9.541], ["N", 1.058, 14.379, 9.58], ["N", 3.174, 12.22, 9.799], ["Ti", 1.058, 12.15, 9.85], ["Ti", 3.174, 10.05, 10.05], ["N", 1.058, 10.118, 10.161], ["Ti", 1.058, 8.064, 10.389], ["N", 3.174, 8.086, 10.567], ["Ti", 3.174, 6.025, 10.757], ["N", 1.058, 6.029, 10.922], ["Ti", 1.058, 3.955, 11.165], ["N", 3.174, 3.961, 11.315], ["N", 1.058, 1.873, 11.598], ["Ti", 3.174, 1.854, 11.609], ["Ti", 1.058, 14.725, 11.622], ["N", 3.174, 14.683, 11.667], ["Ti", 3.174, 12.7, 11.755], ["N", 1.058, 12.568, 11.756], ["N", 3.174, 12.568, 13.664], ["Ti", 1.058, 12.7, 13.665], ["N", 1.058, 14.683, 13.752], ["Ti", 3.174, 14.725, 13.798], ["N", 3.174, 1.873, 13.822], ["Ti", 1.058, 1.854, 13.811], ["N", 1.058, 3.961, 14.104], ["Ti", 3.174, 3.955, 14.255], ["N", 3.174, 6.029, 14.498], ["Ti", 1.058, 6.025, 14.663], ["N", 1.058, 8.086, 14.853], ["Ti", 3.174, 8.064, 15.03], ["N", 3.174, 10.118, 15.258], ["Ti", 1.058, 10.05, 15.37], ["Ti", 3.174, 12.15, 15.569], ["N", 1.058, 12.22, 15.62], ["N", 3.174, 14.379, 15.84], ["Ti", 1.058, 14.418, 15.878], ["Ti", 3.174, 1.547, 16.012], ["N", 1.058, 1.537, 16.009], ["N", 3.174, 3.615, 16.277], ["Ti", 1.058, 3.586, 16.318], ["N", 1.058, 5.68, 16.628], ["Ti", 3.174, 5.656, 16.666], ["N", 3.174, 7.766, 16.985], ["Ti", 1.058, 7.743, 17.03], ["N", 1.058, 9.854, 17.334], ["Ti", 3.174, 9.87, 17.385], ["Ti", 1.058, 11.974, 17.636], ["N", 3.174, 11.958, 17.659], ["Ti", 3.174, 14.077, 17.885], ["N", 1.058, 14.072, 17.925], ["N", 3.174, 1.21, 18.145], ["Ti", 1.058, 1.208, 18.171], ["Ti", 3.174, 3.297, 18.405], ["N", 1.058, 3.294, 18.437], ["Ti", 1.058, 5.388, 18.721], ["N", 3.174, 5.378, 18.767], ["N", 1.058, 7.466, 19.109], ["Ti", 3.174, 7.466, 19.066], ["N", 3.174, 9.562, 19.433], ["Ti", 1.058, 9.561, 19.398], ["N", 1.058, 11.666, 19.724], ["Ti", 3.174, 11.67, 19.729], ["N", 3.174, 13.775, 19.99], ["Ti", 1.058, 13.782, 19.989], ["N", 1.058, 0.909, 20.261], ["Ti", 3.174, 0.911, 20.275], ["N", 3.174, 2.997, 20.533], ["Ti", 1.058, 2.991, 20.56], ["N", 1.058, 5.082, 20.844], ["Ti", 3.174, 5.069, 20.869], ["N", 3.174, 7.171, 21.165], ["Ti", 1.058, 7.164, 21.191], ["N", 1.058, 9.272, 21.478], ["Ti", 3.174, 9.269, 21.488], ["N", 3.174, 11.371, 21.796], ["Ti", 1.058, 11.375, 21.804], ["N", 1.058, 13.471, 22.07], ["Ti", 3.174, 13.474, 22.087], ["N", 3.174, 0.604, 22.357], ["Ti", 1.058, 0.604, 22.362], ["N", 1.058, 2.698, 22.646], ["Ti", 3.174, 2.692, 22.66], ["N", 3.174, 4.786, 22.952], ["Ti", 1.058, 4.785, 22.968], ["N", 1.058, 6.878, 23.263], ["Ti", 3.174, 6.878, 23.269], ["N", 3.174, 8.975, 23.568], ["Ti", 1.058, 8.971, 23.562], ["N", 1.058, 11.069, 23.879], ["Ti", 3.174, 11.07, 23.86], ["N", 3.174, 13.168, 24.175], ["Ti", 1.058, 13.172, 24.154], ["N", 1.058, 0.303, 24.461], ["Ti", 3.174, 0.305, 24.44], ["N", 3.174, 2.395, 24.761], ["Ti", 1.058, 2.4, 24.736], ["N", 1.058, 4.488, 25.066], ["Ti", 3.174, 4.494, 25.039]], "upper_crystal": {"fills_the_heights_above_A": 25.199, "vectors_A": [[4.2322, 0.0, 0.0], [0.0, 14.963, 0.0], [-2.1161, 2.0948, 0.2993]], "atoms_A": [["Ti", 3.174, 5.686, 16.671], ["N", 1.058, 7.482, 19.065]]}}, "notes_on_the_results": {"doubts": ["In the transmission's longer slab r²SCAN leaves a force of 0.24 eV/Å on a relaxed atom."]}, "run_times": ["r²SCAN relaxation between two leads, in our DFT code (252 atoms): 651 s on 32 vCPUs (Intel Xeon).", "r²SCAN transmission in our DFT code (360 atoms): 185 s on one H100.", "PBEsol transmission in our DFT code (360 atoms): 165 s on one H100.", "LAK transmission in our DFT code (360 atoms): 195 s on one H100."]}